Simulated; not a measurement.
{"formula": "Ca3SeS2", "space_group": "P-3m1", "property": "point defect", "of": {"defect": "F on Se's site"}, "method": {"name": "HSE06 supercell at one k-point, with the atoms held where r²SCAN left them after a search in PBEsol, and corrected for its size", "program": "VASP 6.6.1, with our DFT code for the band gap and the permittivities, and pydefect 0.10.1 for the correction"}, "notes": ["Charges from +1 to −1 were calculated, in a supercell of 54 atoms whose images lie 12.2 Å apart. There, at one mean-value k-point, away from Γ, VASP relaxed ten defect structures with PBEsol, and then, with r²SCAN, the best at each charge that the defect held. A relaxation stops, often at its first step in the second functional, once it is predicted to gain under 4 meV more in the first or 8 meV in the second, and that gain is counted. One that runs out of steps may have up to 50 meV left. The size correction (after Kumagai and Oba) uses a static permittivity of 10.9 to 11.0 by axis.", "Only the nearest neighbours are listed, so longer bonds may be left out.", "The remaining notes are on the crystal's structure and ground state.", "The gap in r²SCAN is typically 20 to 30% too narrow, by our tests."], "caution": "Some of these results are doubtful; see the notes after them.", "structure": {"cell": {"a": 4.083, "c": 10.008}, "sites": [["Ca", "1a", 0, 0, 0], ["Ca", "2d", "1/3", "2/3", 0.3255], ["Se", "1b", 0, 0, 0.5], ["S", "2d", "1/3", "2/3", 0.8372]], "relaxed_in": "r²SCAN", "starting_structure": "a calculated one from the Open Quantum Materials Database"}, "values": {"host_band_gap_eV": 3.11, "stable_charges": [1, 0], "transition_levels": [{"charges": "+1/0", "above_valence_band_eV": 3.06, "below_conduction_band_eV": 0.05, "kind": "shallow donor"}]}, "ground_state": {"method": "r²SCAN", "program": "our DFT code", "energy_above_hull_meV_per_atom": 7, "magnetic_order": "none"}, "notes_on_the_results": {"notes": ["VASP then ran HSE06 on two of the defect's structures and on the perfect cell, with the atoms held. Those are the states that were stable in r²SCAN or might become so, and the hybrid hasn't tested any other charge. The valence-band top is the perfect cell's highest level, moved by r²SCAN's step from its k-point to the true top, and the gap of 3.1 eV is HSE06's by our DFT code.", "As the Fermi level rises through the gap, the defect's charge goes from +1 to 0. (+1/0) is shallow: no deeper state of its electron was found, and a hydrogen-like model with a calculated band mass of 0.42 free-electron masses binds it by roughly 0.047 eV. No negative state was found to be stable in the gap.", "Counting from the valence-band top, the study from r²SCAN's energies, in the same gap, has (+1/0) shallow, about 0.047 eV from the conduction-band bottom by a hydrogen-like model.", "At a charge of +1, it has 3 Ca at 2.39 to 2.41 Å, where Se had 6 Ca at 2.93 Å (of which 3 Ca are now 3.67 Å away), and lies 0.9 Å off the site.", "In HSE06 some of the charge is in a band at a charge of 0, so that state is left out.", "At a charge of −1 the extra electrons spread widely from each of the search's usual starting structures that settled in PBEsol, whose conduction band lies too low. So three distorted starting structures were relaxed again at a k-point where that band lies 0.56 eV higher. None gave a settled structure with those electrons localised in the gap. A DX centre isn't ruled out.", "These further numbers aren't settled. A state at a charge of 0 isn't counted, since some of the charge is in a band. If it is counted, then by HSE06's own states, at +1 and 0, (+1/0) lies 0.10 eV inside the conduction band. The energy of so spread an electron depends on the cell. At its one k-point, the perfect crystal's lowest empty level lies 0.33 eV above the conduction-band bottom, and the electron gains up to 0.10 eV by exchange with itself.", "A shallow level's depth isn't the hybrid's own, since the model takes its mass and permittivity from the study in r²SCAN. HSE06 often makes so wide a gap too narrow, by a few tenths of an eV or, in the widest, by over 2 eV, so levels may lie further from one edge or both than is given, and one just inside the true gap may be missed."], "on_the_method": {"known_error": "Twenty donors' levels were 0.13 eV from measured ones on average, but the eight deeper than 0.1 eV were 0.3 off and the worst 1.2."}}, "run_times": {"this_property": ["Our DFT code, r²SCAN single point (6 atoms, 72 k-points): 5 s on 4 vCPUs (Intel Xeon).", "Our DFT code, HSE06 single point (6 atoms, 72 k-points): 17 s on 16 vCPUs (AMD EPYC).", "Our DFT code, r²SCAN single point with band energies (6 atoms, 144 k-points, bands at 4 k-points): 5 s on 4 vCPUs (Intel Xeon).", "Our DFT code, r²SCAN DFPT Γ-point phonons, permittivity and Born charges with their ground state (6 atoms, 72 k-points, further k-points of its own for the field's response): 41 s on 4 vCPUs (Intel Xeon).", "pydefect, finite-size charge corrections, 9 runs: 2 s each on 4 vCPUs, summing to 18 s.", "Its runs, timed or not, include those on the perfect crystal, and the semilocal search for the defect's structures."]}}